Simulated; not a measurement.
{"formula": "TiCuGe", "space_group": "Pnma", "property": "electric field gradients and quadrupole couplings", "method": {"name": "r²SCAN", "program": "dft", "known_error": "In our tests on 74 crystals, 83 quadrupole couplings of various elements lay typically 10% from the measured ones, and within 25% four times in five, though small ones can be far off."}, "notes": ["The gradients are for atoms at rest. Vzz is the tensor's principal value of largest size. A coupling is the size of eQVzz/h, for the isotope's tabulated quadrupole moment Q (Stone, IAEA, INDC(NDS)-0833, 2021).", "The remaining notes are on the crystal's structure and ground state.", "A real form can lie above another if it is made at high pressure or temperature. DFT can also misrank two forms, as r²SCAN puts rutile above anatase, and hcp Co above bcc."], "caution": "Some of these results are doubtful; see the notes after them.", "structure": {"cell": {"a": 6.263, "b": 3.799, "c": 7.246}, "sites": [["Ti", "4c", 0.0212, 0.25, 0.1847], ["Cu", "4c", 0.1526, 0.25, 0.5672], ["Ge", "4c", 0.2632, 0.25, 0.8832]], "relaxed_in": "r²SCAN", "starting_structure": "a calculated one from the Materials Project"}, "values": {"sites": {"Ti": {"Vzz_1e21_V_per_m2": -1.84, "asymmetry": 0.52, "isotope": "49Ti", "quadrupole_coupling_size_MHz": 11.0, "highest_NQR_line_MHz": 2.29}, "Cu": {"Vzz_1e21_V_per_m2": 0.85, "asymmetry": 0.77, "Vzz_axis": "at 70° to its shortest bond (to Ge)", "isotope": "63Cu", "quadrupole_coupling_size_MHz": 4.54, "highest_NQR_line_MHz": 2.48}, "Ge": {"Vzz_1e21_V_per_m2": 6.34, "asymmetry": 0.15, "isotope": "73Ge", "quadrupole_coupling_size_MHz": 30.1, "highest_NQR_line_MHz": 5.0}}}, "ground_state": {"method": "r²SCAN", "program": "dft", "energy_above_hull_meV_per_atom": 22, "magnetic_order": "none"}, "notes_on_the_results": {"notes": ["By Löwdin's projections, Cu's d orbitals hold 9.68 electrons, and dxy + dx²−y² − (dxz + dyz)/2 − dz² is 0.00, with z along the axis of Vzz. These counts move charge from anions to cations, so they compare only between sites with like neighbours, and to about 0.03 electron. A positive imbalance makes Vzz more positive, but uneven p orbitals, which aren't counted, often outweigh it.", "At Ti and Ge, a coarser mesh of k-points may change the gradient by up to a quarter, or by 0.04 × 10²¹ V/m² where it is small.", "The remaining notes are on the crystal's structure and ground state.", "The crystal lies 22 meV per atom above another structure of this formula, one built by analogy with a form of HfCuGe, in space group I4/mmm."]}, "run_times": {"this_property": ["r²SCAN single point with electric field gradients, 2 runs (12 atoms): 11 s (540 k-points) and 17 s (1,092 k-points) on 16 vCPUs (AMD EPYC).", "r²SCAN single point (12 atoms, 540 k-points): 14 s on 16 vCPUs (AMD EPYC).", "Together these used 11 vCPU-minutes."]}}